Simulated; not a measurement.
{"formula": "Cu2ZnSi0.75Ge0.25Te4", "space_group": "I-42m", "property": "random alloy", "of": {"alloy": "Cu2ZnSi1-xGexTe4", "x": 0.25}, "method": {"name": "r²SCAN+rVV10 on a special quasirandom cell of 96 atoms, at 0 K and without the entropy of mixing; the gap is HSE06's without spin–orbit coupling, self-consistent on one k-point, plus what a dense mesh adds in the end members, and with degenerate band edges averaged", "program": "The DFT code, and icet 4.0 for the arrangement", "known_error": "In our tests on 80 compounds of Cu or Ag, HSE06 missed the measured gap by 0.35 eV on average, and was usually too narrow."}, "notes": ["The gap with spin–orbit coupling is HSE06's, less the 0.16 eV that the coupling takes from the end members' gaps in r²SCAN+rVV10, in proportion.", "In our tests two codes' mixing energies differed by up to 1.3 meV per atom, which here would be 0.06 eV in the interaction parameter.", "The cell holds only 3 Ge atoms, so it is a rough stand-in for a random alloy, above all for the bowing.", "The distances are means over each shared site's 4 nearest atoms.", "Coordinates of k are in the reciprocal axes of the conventional cell."], "values": {"band_gap_eV": 0.8, "band_gap_with_spin_orbit_eV": 0.64, "gap_type": "indirect", "valence_top_at": "Γ", "conduction_bottom_at": "zone-boundary point k = (0.5, 0.5, 0)", "least_direct_gap_eV": 0.93, "bowing_at_this_x_eV": 0.38, "end_members_gaps_in_this_structure_eV": {"Cu2ZnSiTe4": 1.04, "Cu2ZnGeTe4": 0.39}, "mixing_energy_meV_per_atom": 0.2, "interaction_parameter_eV_per_shared_site": 0.011, "formation_energy_eV_per_atom": -0.205, "density_g_per_cm3": 5.85, "volume_Å3_per_atom": 26.33, "volume_above_vegards_law_percent": 0.0, "mean_nearest_neighbour_distances_Å": {"Si–Te": 2.55, "Ge–Te": 2.63}}, "structure": {"cell": {"a": 5.959, "c": 11.861}, "sites": [["Cu", "4d", 0, 0.5, 0.25], ["Zn", "2a", 0, 0, 0], [{"Si": 0.75, "Ge": 0.25}, "2b", 0, 0, 0.5], ["Te", "8i", 0.2439, 0.2439, 0.3696]], "relaxed_in": "r²SCAN+rVV10", "starting_structure": "one between the relaxed Cu2ZnSiTe4 and Cu2ZnGeTe4, both begun in the structure of Cu2ZnSiTe4, which is a calculated one from the Materials Project"}, "ground_state": {"method": "r²SCAN+rVV10", "program": "dft", "energy_above_hull_meV_per_atom": 12}, "notes_on_the_results": {"notes": ["Among measured and predicted phases the hull is of Cu3SiTe4 (I-42m), ZnTe (F-43m), Cu3GeTe4 (I-42m), Si2Te3 (P1) and Cu4Si (P2_13), and lies 12 meV per atom below the end members in this structure, from which the mixing energy is taken.", "The structure is the supercell's average, in Cu2ZnSiTe4's symmetry, and the atoms lie up to 0.07 Å from its sites. A learned potential took the relaxation's first steps, and DFT finished it.", "The formation energy is relative to fcc Cu, hcp Zn, diamond Si, diamond Ge and trigonal Te."]}, "run_times": {"this_property": ["r²SCAN+rVV10 single point, 4 runs (8 atoms): from 8 s (75 k-points, spin-polarised) to 12 s (256 k-points) on 4 vCPUs (AMD EPYC), summing to 40 s.", "r²SCAN+rVV10 relaxation (8 atoms, 5×5×5 k-mesh, 5 steps): 19 s on 4 vCPUs (Intel Xeon Platinum 8375C).", "r²SCAN+rVV10 single point with band energies, 2 runs (8 atoms, 147 k-points): 13 s (bands at 7 k-points) and 21 s (bands at 70 k-points) on 4 vCPUs.", "r²SCAN+rVV10+SOC single point with band energies (8 atoms, 75 k-points, bands at 8 k-points): 35 s on 4 vCPUs (AMD EPYC).", "r²SCAN+rVV10+SOC single point with band energies (8 atoms, 75 k-points, with a search for the band edges over many further k-points): 22 s on 16 vCPUs (Intel Xeon).", "The learned potential PET-MAD, first guess at the structure, which DFT may not use (8 atoms): 11 s on 4 vCPUs (AMD EPYC).", "r²SCAN+rVV10 single point, 7 runs (8 atoms): from 10 s (147 k-points, light settings) to 21 s (432 k-points) on 4 vCPUs (AMD EPYC), summing to 1.7 min.", "r²SCAN+rVV10 relaxation, 2 runs: 10 s (8 atoms, 200 k-points, 5 steps) and 2.4 min (96 atoms, 2×2×2 k-mesh, 4 steps) on 16 vCPUs (AMD EPYC).", "r²SCAN+rVV10 single point with band energies, 3 runs: from 12 s (8 atoms, 200 k-points, bands at 112 k-points) to 43 s (96 atoms, 1 k-point, bands at 3 k-points) on 16 vCPUs (AMD EPYC), summing to 77 s.", "r²SCAN+rVV10 single point with band energies, 3 runs (8 atoms): from 8 s (12 k-points, bands at 3 k-points) to 16 s (200 k-points, bands at 14 k-points) on 4 vCPUs (AMD EPYC), summing to 34 s.", "The learned potential PET-MAD, relaxations of the shaken end members, with the choice of their supercell (96 atoms): 45 s on 4 vCPUs (AMD EPYC).", "HSE06 single point with band energies, 4 runs (8 atoms, bands at 3 k-points): from 20 s (12 k-points) to 24 s (75 k-points) on 16 vCPUs (AMD EPYC), summing to 88 s.", "icet and the learned potential PET-MAD, search for a special quasirandom structure, and its relaxation to start DFT from (96 atoms): 34 s on 4 vCPUs (AMD EPYC).", "r²SCAN+rVV10+SOC single point with band energies, 2 runs (8 atoms, 12 k-points, bands at 3 k-points): 22 s each on 4 vCPUs (AMD EPYC).", "HSE06 single point with unfolded bands (96 atoms, 1 k-point, bands at 2 k-points): 39 min on 32 vCPUs (AMD EPYC).", "Together these used 23 vCPU-hours.", "Of these, the runs added for a random alloy's supercell (methods run: r²SCAN+rVV10, a learned potential, HSE06, r²SCAN+rVV10+SOC) used 23 vCPU-hours.", "A calculation may also rest on runs that weren't added for it.", "Its runs, timed or not, include those on its pure end members."]}}